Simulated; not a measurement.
{"formula": "Sr3Ti2O7", "space_group": "I4/mmm", "property": "barrier to an ion's migration", "of": {"ion": "O", "charge": -2, "mechanism": "vacancy", "path": "the easiest"}, "method": {"name": "r²SCAN in a supercell, on paths from nudged elastic bands in the learned potential PET-MAD", "program": "The DFT code, with UPET 0.3.1 and ASE 3.30 for the paths", "known_error": "For doubly charged ions in crystals without moments we have compared only four barriers with measurements, which plain r²SCAN missed by 0.1 to 0.3 eV, three of them too low."}, "notes": ["The barrier is the least energy, above the lowest form of one isolated vacancy, at which the hops that were found join into an endless path. The energy to make the vacancy, its binding to other defects, and zero-point motion are left out.", "The supercell has 108 atoms and repeats every 11.7 Å, with the crystal's lattice held. The vacancy is made by removing O²⁻, against a uniform background charge, so no polaron goes with it.", "The potential's own values come from structures that the learned potential PET-MAD relaxed and DFT didn't. The potential was trained on r²SCAN, and has no notion of charge.", "An element's sites are numbered in the order in which the structure lists them.", "Fixed settings of the search for hops, unless a run says otherwise: BFGS relaxes the defect's forms to 0.015 eV/Å or for 150 steps, whichever comes first. A band starts with 5 to 9 images between its ends, and has springs of 1 eV/Å² and the improved tangent. FIRE moves it to 0.3 eV/Å or for 25 steps, and then, with its top image climbing and looser limits for the others, to 0.04 eV/Å or for 80 steps. A band that passes a resting place is split there. A top image that hasn't settled is then moved on its own, by BFGS. A hop is given up if its ends relax to other places, if over 0.12 eV/Å is left on its top image, or if an atom jumps over 2.2 Å between images. In a larger cell BFGS relaxes each form and saddle to 0.01 eV/Å or for 110 steps, with a saddle kept from moving along its band. Any band still running 120 minutes into the search is stopped, and so is any relaxation at 180 minutes.", "Fixed settings of DFT's correction of a hop: it takes up to 10 quasi-Newton steps, which start from the potential's force constants and move no atom over 0.2 Å. They end once the next is predicted to change the energy by under 0.02 eV, or 0.06 after the last that is allowed, and that change is added. A saddle whose first forces reach 0.15 eV/Å (rms) is also tested by a step off it, if any step is left.", "The remaining notes are on the crystal's structure and ground state.", "The gap in r²SCAN is typically 20 to 30% too narrow, by our tests."], "caution": "Some of these results are doubtful; see the notes after them.", "structure": {"cell": {"a": 3.903, "c": 20.343}, "sites": [["Sr", "2a", 0, 0, 0], ["Sr", "4e", 0, 0, 0.1843], ["Ti", "4e", 0, 0, 0.4024], ["O", "2b", 0, 0, 0.5], ["O", "4e", 0, 0, 0.3065], ["O", "8g", 0, 0.5, 0.0961]], "relaxed_in": "r²SCAN", "starting_structure": "a measured one from the Crystallography Open Database"}, "values": {"barrier_eV": 0.94, "path_crosses_the_crystal": "in the ab plane", "hops_calculated_in_DFT": [{"between": "O1 and O3", "length_Å": 2.76, "direction": "in the ac plane", "saddle_above_the_lowest_form_eV": 0.94}], "energy_above_the_lowest_form_eV": {"O1": 0.0, "O3": 0.65}, "neighbours_of_the_moving_ion": {"at_the_limiting_saddle": "1 Ti at 1.78 Å and 2 Sr at 2.40 Å", "nearest_other_atom_there": "O at 2.63 Å", "nearest_Ti_there_had_they_not_moved": "1.67 Å", "nearest_Ti_when_it_is_on_its_lattice_site": "2 at 1.95 Å"}, "by_the_learned_potential_alone": {"barrier_without_size_correction_eV": 0.99, "energies_along_the_limiting_hop_without_size_correction_eV": [0.0, 0.22, 0.71, 0.99, 0.91, 0.69, 0.58], "limiting_hop_bows_by_Å": 0.2}}, "ground_state": {"method": "r²SCAN", "program": "dft", "energy_above_hull_meV_per_atom": 0, "magnetic_order": "none"}, "notes_on_the_results": {"notes": ["As the potential relaxes it in this supercell, without DFT, the vacancy is lowest at O1. It is 0.58 eV higher at O3 and 0.79 eV higher at O2.", "For the lowest vacancy and the other form, DFT's energy is that of a structure which the potential relaxed and DFT didn't, since DFT's forces on it were already small.", "The barrier isn't corrected for the strain between the defect and its periodic copies, which is often worth 0.1 eV. The potential's correction, from a cell of 216 atoms (13.1 Å), wasn't applied, since its energies, on structures that it relaxed and DFT didn't, shift there against each other by up to 0.12 eV, which for an anion's vacancy may come from a change of its charge in the potential, and not from strain.", "On the potential's vacancy and saddle, r²SCAN found forces of 0.08 eV/Å (rms). Relaxing the saddle in r²SCAN moved atoms by up to 0.10 Å. That took 1 step for the saddle.", "No barrier is given for all three directions, since the search in the learned potential failed to reach the saddle of a hop that may decide the barrier, and a second search, in PET-OMat, gave no sound path either.", "In the supercell the potential has 0.99 eV for the saddle that limits its own easiest path, and on the same structures, with no atom moved, a second potential, PET-OMat, has 0.85 eV.", "The search follows a limited number of forms and hops, and can miss a lower path. Of 11 candidate hops, 8 were followed to a saddle."]}, "run_times": {"this_property": ["The learned potential PET-MAD, relaxations and nudged elastic bands for a vacancy's hops (107 atoms, at least 8 paths, minima and saddles relaxed again with 215 atoms): 7.5 min on 16 vCPUs (AMD EPYC).", "The learned potential PET-MAD, finite-difference Hessian to precondition DFT's steps, 3 runs (107 atoms): 98 s to 1.9 min each on 4 vCPUs (Intel Xeon), summing to 5.4 min.", "r²SCAN single point, 4 runs (107 atoms, 1 k-point, charged cell): 60 to 73 s each on 4 vCPUs (AMD EPYC), summing to 4.5 min.", "Together these used 2.7 vCPU-hours."]}}